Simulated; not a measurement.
{"formula": "FeB2O4", "space_group": "P-1", "property": "relaxed structure and formation energy", "method": {"name": "r²SCAN+U (U = 2.5 eV on Fe)", "program": "dft", "known_error": "On oxides and halides with a U in our tests, it missed measured formation enthalpies by 0.03 eV per atom and volumes by 1% on average. Its competing phases and elements may have used any of our builds. Put on one zero, their energies agreed within 0.13 meV per atom in nine of ten, but about one magnetic run in fifty ended in another state."}, "notes": ["A learned potential took the relaxation's first steps, and DFT finished it. No distortion of lower symmetry was looked for, except any that an order of spins or orbitals brings, so the crystal may be unstable against one.", "The hull is built from a list of measured and predicted phases of these elements, in the same method. Most of those were relaxed by a learned potential and then loosely by DFT, which in a few left the potential's cell as it was.", "The energies of the metals with a U, and of O₂, F₂ and Cl₂, each have a shift that is fitted to measured formation enthalpies.", "A label such as B1 counts that element's sites, in the structure's order.", "The formation energy is relative to Fe's fitted energy, α-rhombohedral B and O₂'s fitted energy.", "Its gap is called direct or indirect in the zone of the magnetic cell, which is twice as large as the crystal's primitive cell and folds its bands.", "In our tests on oxides, the gap in r²SCAN with a U missed measured ones by 0.5 eV on average, and was about as often too wide as too narrow.", "r²SCAN+U can choose the wrong magnetic order, or give one to a crystal that really has none.", "With a U, an order of the d orbitals can distort a crystal far more than it really does."], "caution": "Some of these results are doubtful; see the notes after them.", "values": {"formation_energy_eV_per_atom": -2.335, "energy_above_hull_meV_per_atom": 17, "band_gap_eV": 3.29, "gap_is_direct": false, "least_direct_gap_eV": 3.33, "density_g_per_cm3": 4.14, "volume_Å3_per_atom": 8.1, "magnetic_order": "antiferromagnetic", "kind_of_order_is_decided_in_this_method": true, "net_moment_μB_per_formula_unit": 0.0, "dimensions_of_bonding": 3, "is_polar": false, "nearest_neighbours_Å": {"B–O": 1.44, "Fe–O": 2.1}, "neighbours": {"Fe": "6 O at 2.10 to 2.34 Å and 2 Fe at 2.84 and 2.89 Å [FeO₆ octahedron, uneven bonds, angles 78 to 99°]", "B1 and B2": "4 O at 1.44 to 1.53 Å", "O1 and O4": "2 B at 1.51 to 1.53 Å (87° apart) and 2 Fe at 2.10 to 2.34 Å", "O2 and O3": "2 B at 1.44 to 1.45 Å (122 to 123° apart) and 1 Fe at 2.10 to 2.12 Å"}, "lowest_mixture_of_other_formulas": [{"formula": "Fe4B6O13", "space_group": "I-42m", "share_of_atoms": 0.821, "formation_energy_eV_per_atom": -2.291, "structure_is_by_analogy": true}, {"formula": "B2O3", "space_group": "P3_121", "share_of_atoms": 0.179, "formation_energy_eV_per_atom": -2.632, "structure_is_from": "the Materials Project"}], "energy_above_that_mixture_meV_per_atom": 17}, "structure": {"cell": {"a": 4.434, "b": 5.5, "c": 5.569, "alpha": 61.46, "beta": 74.77, "gamma": 74.45}, "sites": [["Fe", "2i", 0.245, 0.3428, 0.1626], ["B", "2i", 0.1225, 0.0789, 0.797], ["B", "2i", 0.379, 0.7047, 0.4184], ["O", "2i", 0.0211, 0.7976, 0.9957], ["O", "2i", 0.038, 0.7773, 0.4403], ["O", "2i", 0.4626, 0.0532, 0.728], ["O", "2i", 0.4785, 0.5084, 0.6975]], "relaxed_in": "r²SCAN+U (U = 2.5 eV on Fe)", "before_relaxation": {"source": "a calculated one from the Materials Project", "space_group": "C2/c", "cell": {"a": 9.473, "b": 5.623, "c": 4.424, "beta": 107.93}, "sites": [["Fe", "4e", 0, 0.1512, 0.25], ["B", "8f", 0.1864, 0.3923, 0.8747], ["O", "8f", 0.1392, 0.4133, 0.5337], ["O", "8f", 0.1469, 0.1523, 0.9813]]}}, "notes_on_the_results": {"notes": ["The crystal's relaxation began in space group C2/c with 14 atoms in the primitive cell, and didn't keep that symmetry.", "Through its 6 O, Fe shares edges with 2 Fe, and corners with 12 B. Through its 4 O, each B shares an edge with 1 B, and corners with 6 Fe and 2 B (B–O–B 122 to 123°).", "Another structure of this formula, one from the Materials Project in space group P2_1/c, lies 6 meV per atom above the crystal.", "Against the structure on which the magnetic orders were first compared, the lowest one's relaxation strains the crystal by up to 1.3% and shifts atoms by up to 0.05 Å.", "Occupations of the d shells' natural orbitals, out of 1 for each spin, with U = 2.5 eV on Fe: Fe, majority 1.00 × 3, 0.99 × 2 and minority 0.99, 0.11, 0.08, 0.03 × 2.", "The electrons with a U may settle in several states, and this is the lowest that a search found in this cell. The orbitals with a U have less symmetry than the starting structure, and the atoms were free to follow."]}, "run_times": {"relaxation_and_ground_state": ["r²SCAN+U single point, 14 runs: from 7 s (14 atoms, 80 k-points, spin-polarised) to 1.9 min (28 atoms, 36 k-points, spin-polarised, light settings) on 4 vCPUs, summing to 6.0 min.", "r²SCAN+U single point, 7 runs (28 atoms, spin-polarised): from 13 s (40 k-points, light settings) to 78 s (192 k-points) on 16 vCPUs, summing to 2.9 min.", "r²SCAN+U search for the lowest filling of the orbitals, 3 runs (spin-polarised, light settings): from 50 s (14 atoms, 30 k-points) to 2.4 min (28 atoms, 12 k-points) on 4 vCPUs, summing to 5.0 min.", "r²SCAN+U relaxation, 6 runs (spin-polarised): from 35 s (14 atoms, 80 k-points, 2 steps) to 5.3 min (28 atoms, 48 k-points, 12 steps) on 4 vCPUs, summing to 13 min.", "r²SCAN+U relaxation (14 atoms, 384 k-points, spin-polarised, 2 steps): 4 s on one H100 GPU.", "r²SCAN+U single point with band energies, 2 runs (28 atoms, 192 k-points, spin-polarised): 34 s (bands at 54 k-points) and 69 s (bands at 191 k-points) on 16 vCPUs (Intel Xeon).", "Together these used 2.8 vCPU-hours and 4 s of an H100."]}}